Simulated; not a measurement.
{"formula": "US2Cl2", "space_group": "C2/m", "property": "electric field gradients and quadrupole couplings", "method": {"name": "r²SCAN+rVV10", "program": "dft", "known_error": "In our tests on 74 crystals, none a known magnet or with a U, 83 quadrupole couplings lay typically 10% from the measured ones, but small ones can be far off, and in four salts with nearly degenerate d orbitals Fe's Mössbauer splittings were mostly 1.6 to 3 times too large."}, "notes": ["The gradients are for atoms at rest. Vzz is the tensor's principal value of largest size. A coupling is the size of eQVzz/h, for the isotope's tabulated quadrupole moment Q (Stone, IAEA, INDC(NDS)-0833, 2021). A site's number counts its element's sites in the structure's order.", "Spin–orbit coupling is left out, which can move the gradients at and beside U. In our tests it moved some heavy elements' by next to nothing, and Bi's in Bi₂Se₃ by over half.", "The gradients are those of the magnetic state, whose order, uneven filling of the orbitals or slight distortion can give a site a gradient or an asymmetry that the structure's symmetry forbids. Where it makes a site's atoms differ, the largest is given. An NQR line leaves out the hyperfine field of that order, which would split it.", "The remaining notes are on the crystal's structure and ground state.", "A partly filled 5f shell has several states in r²SCAN, and a calculation can end in one that is up to 0.1 eV per atom above the lowest, with another gap and another ranking of the magnetic orders.", "The ground state's moments on uranium are the spins alone, without the orbital moments that spin–orbit coupling brings. The real moments on uranium, and their order, may be quite different, or they may vanish.", "r²SCAN puts the filled 5f levels of uranium too high and the empty ones too low, so the real gap may be much wider than r²SCAN's, as it was by 1.5 to 2 eV in our tests of three dioxides.", "r²SCAN+rVV10 can choose the wrong magnetic order, or give one to a crystal that really has none."], "caution": "Some of these results are doubtful; see the notes after them.", "values": {"sites": {"U": {"Vzz_1e21_V_per_m2": null}, "S1": {"Vzz_1e21_V_per_m2": 22.9, "asymmetry": 0.07, "isotope": "33S", "quadrupole_coupling_size_MHz": 38.4, "highest_NQR_line_MHz": 19.2}, "S2": {"Vzz_1e21_V_per_m2": 22.9, "asymmetry": 0.06, "isotope": "33S", "quadrupole_coupling_size_MHz": 38.4, "highest_NQR_line_MHz": 19.2}, "Cl": {"Vzz_1e21_V_per_m2": -4.38, "asymmetry": 0.85, "Vzz_axis": "at 88° to its shortest bond (to U)", "isotope": "35Cl", "quadrupole_coupling_size_MHz": 8.66, "highest_NQR_line_MHz": 4.82}}}, "structure": {"cell": {"a": 6.775, "b": 12.697, "c": 6.672, "beta": 112.14}, "sites": [["U", "4g", 0, 0.1467, 0], ["S", "4i", 0.1406, 0, 0.3308], ["S", "4i", 0.3265, 0, 0.1471], ["Cl", "8j", 0.2322, 0.2046, 0.7516]], "relaxed_in": "r²SCAN+rVV10", "starting_structure": "a calculated one, made by putting other elements into a structure from the Materials Project or the Crystallography Open Database and relaxing it with the learned potential PET-OMat"}, "ground_state": {"method": "r²SCAN+rVV10", "program": "dft", "energy_above_hull_meV_per_atom": 0, "magnetic_order": "antiferromagnetic"}, "notes_on_the_results": {"notes": ["In 10²¹ V/m², Vzz comes out as −10.5 (asymmetry 0.14) at U. That isn't given as a value, since the f shell may be partly filled, and this calculation can't be relied on for which of its orbitals are filled.", "By Löwdin's projections, Cl's p orbital along the axis of Vzz holds 1.83 electrons, and the two across it 1.74 each on average. These counts move charge from anions to cations, so they compare only between sites with like neighbours, and to about 0.03 electron. In our tests an imbalance of under 0.2 electron followed the gradient poorly.", "Where the asymmetry is near 1, Vzz's sign and axis say little."]}, "run_times": {"this_property": ["r²SCAN+rVV10 single point with electric field gradients (20 atoms, 90 k-points, spin-polarised): 2.1 min on 16 vCPUs (Intel Xeon).", "r²SCAN+rVV10 single point (20 atoms, 90 k-points, spin-polarised): 97 s on 16 vCPUs (Intel Xeon).", "Together these used 60 vCPU-minutes."]}}